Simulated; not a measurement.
{"material": "amorphous Al₃₇B₃₃Si₃₀ oxide", "family": "silicate glasses and oxynitrides", "design": {"base": "Si", "second": "B", "second_percent": 33, "third": "Al", "third_percent": 37, "fourth": null, "fourth_percent": 0, "nitrogen": 0}, "nominal_atomic_percent": {"Al": 13.96, "B": 12.45, "O": 62.26, "Si": 11.32}, "method": "One cell of this glass, which learned potentials quenched from the melt and DFT then relaxed. One cell's values scatter about the glass's. Springs kept the hot anions from pairing. So fast a quench leaves more disorder than a real glass has, and the composition may really crystallise or unmix. VASP then calculated the cells in r²SCAN+rVV10 at one k-point, without spin. A cell counts as relaxed if no force is over 0.15 eV/Å. A learned potential proposes how the ions follow a strain or a field, and directions in which it slides are pinned. That can leave one cell's modulus a fifth too high. The moduli are Voigt's averages, an upper bound. Neighbours are counted within 1.32 times the cation's usual distance to its three nearest anions, and their means are over the cations. The mean bond length averages each kind of bond's median. The formation energy is from the elements' crystals and molecules, whose runs had their own cutoff and k-meshes, with no correction. The electrons' responses are plain r²SCAN's. The spectrum is of independent electrons on a finer mesh, with the empty bands raised by HSE06's shift. Tauc's line is fitted where α is 30,000 to 200,000 per cm, and no gap is given where it ends well below the cells' lowest transitions. The index is at 633 nm, from ε∞ in a finite field, with that spectrum's dispersion.", "check_against_measurements": {"summary": "Against measurements on dense films and bulk glasses of oxides and oxynitrides, this method's mean error, and its root-mean-square error in a change, were: density 1% low and 5% (45 cases); Young's modulus 18% low and 21% (29 cases); index 1% high and 3% (34 cases); dielectric constant κ 3% low and 37% (76 cases); Tauc gap 13% low and 23% (31 cases, and 1 with no value). Over amorphous materials of all sorts, they were 1% high and 2% for 50 bond lengths, and 1% high and 13% for 53 coordination numbers. No formation energy or thermal conductivity was compared.", "properties": {"density": {"bar": "met", "least_change_taken_as_resolved": "12%"}, "Young's modulus": {"bar": "missed, with an error in a change of 21% (23% among films), against a bar of 11% and 64% for predicting no change", "least_change_taken_as_resolved": "26%"}, "refractive index": {"bar": "missed, with an error in a change of 4.1% among films, against a bar of 3.5% and 19% for predicting no change", "least_change_taken_as_resolved": "7%"}, "dielectric constant κ": {"bar": "missed, with an error in a change of 37% (45% among films), against a bar of 15% and 90% for predicting no change", "least_change_taken_as_resolved": "57%"}, "Tauc gap": {"bar": "missed, with an error in a change of 23%, against a bar of 9% and 39% for predicting no change", "least_change_taken_as_resolved": "26%"}, "mean bond length": {"bar": "missed, with an error in a change of 2.7% among films, against a bar of 2% and 22% for predicting no change", "least_change_taken_as_resolved": "4%"}, "mean coordination number": {"bar": "missed, with an error in a change of 13% (15% among films), against a bar of 10% and 69% for predicting no change", "least_change_taken_as_resolved": "17%"}}}, "atoms_in_the_cell": {"Al": 14, "B": 12, "O": 61, "Si": 11}, "density_g_per_cm3": 2.394, "youngs_modulus_gpa": 73.218, "mean_coordination": 3.892, "mean_bond_length_angstrom": 1.635, "formation_energy_ev_per_atom": -2.904, "static_dielectric_constant": 5.105, "refractive_index": 1.528, "tauc_gap_ev": 7.045, "bulk_modulus_gpa": 49.109, "shear_modulus_gpa": 29.252, "electronic_dielectric_constant": 2.307, "hse06_gap_between_levels_at_gamma_ev": 6.327, "failures": [], "structure_from_the_learned_potential": {"cubic_cell_side_angstrom": 10.757, "positions_angstrom": {"Al": [[5.692, 1.203, 4.434], [1.974, 6.899, 0.397], [7.62, 2.415, 1.867], [3.939, 9.941, 3.451], [9.928, 9.797, 10.233], [9.025, 2.37, 4.763], [6.012, 9.51, 5.776], [10.004, 9.583, 4.783], [4.934, 6.897, 0.028], [7.55, 6.418, 0.96], [6.47, 10.373, 2.268], [2.088, 9.401, 9.06], [7.677, 3.877, 7.214], [4.796, 3.891, 6.578]], "B": [[9.824, 2.311, 0.313], [3.406, 4.35, 0.46], [0.814, 6.873, 8.659], [5.796, 4.238, 0.688], [5.845, 5.649, 4.854], [7.54, 8.917, 0.671], [8.343, 8.081, 3.008], [8.012, 0.377, 5.506], [10.732, 10.191, 7.449], [5.548, 2.052, 8.433], [7.648, 4.172, 4.222], [3.918, 7.33, 4.937]], "O": [[3.639, 7.955, 0.695], [2.328, 3.672, 0.913], [5.966, 3.225, 7.776], [7.644, 10.048, 6.155], [6.554, 7.882, 0.545], [2.994, 10.189, 10.324], [4.803, 9.979, 1.801], [8.563, 5.105, 7.933], [6.902, 3.534, 0.833], [5.897, 5.157, 6.129], [4.287, 1.617, 8.15], [7.722, 7.49, 8.378], [3.901, 0.933, 3.808], [6.383, 1.42, 9.295], [10.69, 9.385, 6.404], [1.726, 7.669, 9.459], [10.472, 3.242, 1.034], [3.404, 5.698, 0.161], [1.146, 7.858, 1.612], [5.142, 7.135, 9.08], [2.377, 3.14, 4.042], [4.597, 3.663, 0.384], [3.71, 8.578, 4.458], [10.207, 2.103, 9.748], [1.38, 6.062, 7.748], [2.51, 9.928, 2.186], [8.705, 8.712, 10.728], [5.913, 5.611, 0.856], [8.818, 1.616, 0.898], [0.359, 9.709, 3.49], [5.862, 10.073, 4.033], [1.165, 5.084, 5.359], [0.768, 4.721, 2.803], [4.964, 0.141, 6.163], [8.469, 5.856, 10.41], [6.681, 5.05, 3.905], [6.256, 9.588, 8.752], [6.509, 1.324, 2.706], [0.76, 5.632, 0.287], [8.483, 2.372, 7.617], [3.07, 6.806, 5.856], [8.3, 6.858, 2.46], [8.825, 8.426, 4.207], [10.632, 2.898, 4.63], [4.981, 6.587, 4.394], [7.774, 9.16, 2.195], [3.2, 4.36, 6.893], [8.22, 3.27, 3.323], [0.317, 9.76, 8.792], [2.656, 1.366, 6.102], [4.76, 2.718, 5.181], [9.244, 0.526, 4.881], [10.248, 7.027, 8.828], [5.727, 8.105, 6.692], [0.22, 10.165, 0.795], [8.65, 0.14, 9.233], [10.427, 0.773, 7.414], [2.879, 10.033, 7.668], [6.927, 10.322, 0.409], [7.258, 1.512, 5.265], [8.157, 3.889, 5.473]], "Si": [[3.257, 2.076, 4.786], [3.512, 9.55, 0.908], [2.226, 5.572, 6.473], [7.004, 10.716, 9.583], [3.668, 0.517, 7.085], [0.969, 3.97, 4.212], [0.858, 4.357, 1.215], [8.749, 6.345, 8.916], [6.2, 7.991, 8.232], [9.438, 1.476, 8.482], [0.894, 9.369, 2.041]]}}, "structure_relaxed_by_dft": {"cubic_cell_side_angstrom": 10.753, "positions_angstrom": {"Al": [[5.693, 1.206, 4.433], [1.983, 6.901, 0.382], [7.626, 2.404, 1.868], [3.934, 9.934, 3.459], [9.928, 9.787, 10.225], [9.024, 2.371, 4.761], [6.015, 9.516, 5.777], [10.003, 9.575, 4.791], [4.94, 6.898, 0.035], [7.545, 6.408, 0.972], [6.459, 10.375, 2.269], [2.09, 9.397, 9.054], [7.672, 3.868, 7.205], [4.797, 3.893, 6.571]], "B": [[9.824, 2.305, 0.321], [3.409, 4.345, 0.445], [0.814, 6.857, 8.66], [5.804, 4.22, 0.66], [5.837, 5.651, 4.846], [7.534, 8.915, 0.682], [8.325, 8.082, 3.028], [8.016, 0.383, 5.522], [10.736, 10.183, 7.447], [5.55, 2.05, 8.432], [7.648, 4.176, 4.215], [3.909, 7.333, 4.957]], "O": [[3.644, 7.956, 0.693], [2.327, 3.666, 0.893], [5.967, 3.221, 7.767], [7.636, 10.065, 6.19], [6.546, 7.873, 0.557], [2.982, 10.187, 10.324], [4.796, 9.978, 1.81], [8.552, 5.093, 7.94], [6.909, 3.512, 0.818], [5.895, 5.159, 6.123], [4.287, 1.613, 8.154], [7.722, 7.487, 8.377], [3.894, 0.927, 3.819], [6.388, 1.418, 9.291], [10.695, 9.374, 6.402], [1.731, 7.667, 9.447], [10.463, 3.253, 1.034], [3.413, 5.7, 0.167], [1.145, 7.862, 1.581], [5.144, 7.138, 9.082], [2.381, 3.154, 4.037], [4.601, 3.652, 0.342], [3.703, 8.588, 4.482], [10.191, 2.111, 9.744], [1.378, 6.032, 7.764], [2.506, 9.913, 2.196], [8.703, 8.716, 10.736], [5.918, 5.595, 0.842], [8.83, 1.594, 0.918], [0.34, 9.694, 3.479], [5.863, 10.073, 4.038], [1.163, 5.094, 5.35], [0.788, 4.741, 2.785], [4.97, 0.149, 6.166], [8.468, 5.857, 10.416], [6.676, 5.053, 3.895], [6.25, 9.582, 8.746], [6.501, 1.33, 2.71], [0.772, 5.63, 0.256], [8.481, 2.363, 7.6], [3.066, 6.807, 5.882], [8.286, 6.857, 2.473], [8.799, 8.44, 4.227], [10.625, 2.912, 4.601], [4.962, 6.586, 4.389], [7.757, 9.16, 2.205], [3.195, 4.343, 6.877], [8.217, 3.268, 3.315], [0.32, 9.753, 8.795], [2.659, 1.378, 6.104], [4.767, 2.721, 5.174], [9.252, 0.526, 4.891], [10.244, 7.021, 8.829], [5.733, 8.098, 6.675], [0.218, 10.175, 0.79], [8.65, 0.133, 9.227], [10.438, 0.771, 7.42], [2.878, 10.027, 7.661], [6.914, 10.323, 0.413], [7.263, 1.518, 5.254], [8.154, 3.89, 5.469]], "Si": [[3.255, 2.086, 4.783], [3.507, 9.552, 0.912], [2.22, 5.564, 6.478], [7.003, 10.71, 9.58], [3.668, 0.521, 7.085], [0.969, 3.985, 4.197], [0.858, 4.361, 1.2], [8.747, 6.338, 8.917], [6.2, 7.988, 8.221], [9.436, 1.476, 8.474], [0.887, 9.369, 2.032]]}}, "run_times": ["melt and quench on the learned potential PET-MAD-S 1.6 (with VASP's single points, to correct its pressure), 6 runs (98 to 101 atoms): 4,633 to 8,493 s each on 4 vCPUs (AMD EPYC).", "r²SCAN+rVV10 relaxation in VASP, 6 runs (98 to 101 atoms): 257 to 390 s each on 16 vCPUs (AMD EPYC, Intel Xeon).", "r²SCAN response to a field in VASP, 4 runs (98 to 101 atoms): 736 to 2,237 s each on 16 vCPUs (AMD EPYC, Intel Xeon).", "r²SCAN response to a field in VASP (again, by damped steps, as the Born charges had missed their sum rule), 3 runs (98 to 101 atoms): 1,386 to 2,774 s each on 16 vCPUs (AMD EPYC, Intel Xeon).", "r²SCAN+rVV10 force constants in VASP, 4 runs (98 to 101 atoms): 601 to 829 s each on 16 vCPUs (AMD EPYC, Intel Xeon).", "r²SCAN+rVV10 elastic constants in VASP, 6 runs (98 to 101 atoms): 724 to 1,441 s each on 16 vCPUs (AMD EPYC).", "HSE06 levels in VASP, 4 runs (98 to 101 atoms): 103 to 296 s each on 16 vCPUs (AMD EPYC, Intel Xeon).", "r²SCAN optical spectrum in VASP, 4 runs (98 to 101 atoms): 451 to 568 s each on 16 vCPUs (AMD EPYC, Intel Xeon)."]}